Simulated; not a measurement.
{"formula": "CuTi2O2(PO4)2", "space_group": "P2_1/c", "property": "surface energy and band edges", "of": {"face": "(1 0 -2)", "termination": "O, with O at 0.25 Å and Ti at 0.36 Å beneath it as cut"}, "method": {"name": "r²SCAN on a slab, with HSE06 for the band edges that are marked so", "program": "dft", "known_error": "Magnets with a gap are untested, and on ten faces of other crystals ionisation energies were on average 0.8 eV too low in r²SCAN and 0.4 eV off in HSE06, and up to 1.7 and 1.1 too low."}, "notes": ["The slab was started in the crystal's magnetic order, and no other was tried at the face.", "The band edges are the crystal's own, and leave out the face's states in the gap.", "The moments are sizes, for each element's outermost atoms, however deep those lie. Each is within a sphere whose radius is about 0.4 of its atom's shortest bond, so a change in that bond at the face changes the value by that alone.", "The cut breaks 4.1 P–O (1.55 Å) and 4.1 Ti–O (1.74 Å) bonds per nm², for the two new faces together.", "The slab's atoms weren't shaken in DFT, so any distortion that orders the orbitals at the face may have been missed. In our tests with a U on six faces whose ions have a choice of orbitals, shaking lowered two surface energies, by 12 and 23%.", "The slab is bare and stoichiometric. A learned potential (PET-OMat) chose its cut and starting positions, from which r²SCAN relaxed it, with its middle held. A reconstruction may have been missed.", "The remaining notes are on the crystal's structure and ground state.", "r²SCAN can choose the wrong magnetic order, or give one to a crystal that really has none."], "caution": "Some of these results are doubtful; see the notes after them.", "structure": {"cell": {"a": 7.055, "b": 7.845, "c": 7.281, "beta": 119.11}, "sites": [["Cu", "2a", 0, 0, 0], ["Ti", "4e", 0.2626, 0.2184, 0.4644], ["P", "4e", 0.2502, 0.5977, 0.2521], ["O", "4e", 0.0565, 0.7122, 0.1221], ["O", "4e", 0.1843, 0.029, 0.8755], ["O", "4e", 0.2248, 0.1474, 0.2222], ["O", "4e", 0.3126, 0.0096, 0.6142], ["O", "4e", 0.4413, 0.7075, 0.4032]], "relaxed_in": "r²SCAN", "starting_structure": "a calculated one from the Materials Project", "slab": {"atoms": 150, "thickness_A": 18.2, "surface_cell": {"a": 7.84, "b": 12.33, "gamma": 90.0}}}, "values": {"surface_energy_J_per_m2": 0.88, "ionisation_energy_eV": 7.06, "electron_affinity_eV": 5.64, "ionisation_energy_hse06_eV": 8.48, "electron_affinity_hse06_eV": 4.51, "gap_at_face_eV": 1.01, "empty_surface_states_below_conduction_bottom_eV": 0.41, "tensile_surface_stress_averaged_over_directions_N_per_m": 4.3, "outer_atoms_move_out_from_slab_middle_A": {"O": -0.12}, "moment_within_spheres_of_topmost_atoms_μB": {"Cu": 0.61}, "their_moment_within_spheres_in_the_crystal_μB": {"Cu": 0.7}}, "ground_state": {"method": "r²SCAN", "program": "dft", "energy_above_hull_meV_per_atom": 0, "magnetic_order": "ferromagnetic", "kind_of_order_is_decided_in_this_method": false}, "notes_on_the_results": {"notes": ["Relaxing forms new P–O bonds of 1.56 Å in place of severed ones.", "It moves O atoms by up to 2.3 Å, so the values are of a face that has rearranged, and may no longer end as it was cut.", "The remaining notes are on the crystal's structure and ground state.", "The magnetic order is undecided, since the lowest states are too close to rank with confidence.", "The gap depends on the order: in r²SCAN and on the same k-points, another state, with opposed spins and no net moment, has a gap that is 0.16 eV wider.", "Without a U, the gap in r²SCAN of a compound with moments on an open d shell can be several times too narrow."]}, "run_times": {"this_property": ["The learned potential PET-OMat, first guess at the structure, which DFT may not use (30 atoms): 9 s on 4 vCPUs (Intel Xeon).", "The learned potential PET-OMat, screening and relaxations of candidate slabs, 4 runs: from 2.4 min (at most 96 atoms, 1 face) to 11 min (at most 96 atoms, 10 faces) on 16 vCPUs, summing to 24 min.", "r²SCAN relaxation in a fixed cell, 6 runs (spin-polarised, cell with vacuum): from 74 s (60 atoms, 9 k-points, 8 steps) to 4.3 min (150 atoms, 6 k-points, 8 steps) on 16 vCPUs (AMD EPYC), summing to 13 min.", "r²SCAN single point, 13 runs (spin-polarised): from 9 s (30 atoms, 36 k-points) to 2.9 min (150 atoms, 12 k-points, cell with vacuum) on 16 vCPUs (AMD EPYC), summing to 13 min.", "r²SCAN single point with band energies, 4 runs (spin-polarised): from 11 s (30 atoms, 3×3×3 k-mesh, bands at 1 k-point) to 6.6 min (150 atoms, 12 k-points, bands at 14 k-points, cell with vacuum) on 16 vCPUs (AMD EPYC), summing to 13 min.", "HSE06 single point with band energies (30 atoms, 3×3×3 k-mesh, bands at 1 k-point, spin-polarised): 70 s on 16 vCPUs (AMD EPYC).", "HSE06 single point, 3 runs (spin-polarised, cell with vacuum): from 2.2 min (60 atoms, 4 k-points) to 16 min (90 atoms, 6 k-points) on 16 vCPUs (AMD EPYC), summing to 24 min.", "Together these used 24 vCPU-hours.", "These runs were for 3 cuts of its faces together."]}}